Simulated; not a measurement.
{"formula": "Sc6MnBi2", "space_group": "P-62m", "property": "magnetic ground state among collinear orders", "method": {"name": "r²SCAN", "program": "dft", "known_error": "On metals of V to Ni other than oxides and halides in our tests, it told rightly whether a magnet has a net moment or is an antiferromagnet in 82 of 96, made strong magnets' net moments 14% too large on average, and gave moments to 13 of 22 that have no magnetic order. Its competing phases and elements may have used any of our builds. Put on one zero, their energies agreed within 0.13 meV per atom in nine of ten, but about one magnetic run in fifty ended in another state."}, "notes": ["The moments are spins alone, and a site's is that within a sphere whose radius is about 0.4 of its atom's shortest bond.", "A label such as Sc1 counts that element's sites, in the structure's order.", "The values with spin–orbit coupling rest on a further run, with no atom moved and the spins started along c. All the others leave it out.", "The polarisation is averaged over about 0.1 eV.", "Moments that are too large can reverse the polarisation's sign, as they do in iron.", "In our tests r²SCAN made most magnetic metals' net moments too large, a few by over half. A weak moment can be several times too large, and even a large one may not be real."], "caution": "Some of these results are doubtful; see the notes after them.", "values": {"magnetic_order": "ferrimagnetic", "kind_of_order_is_decided_in_this_method": true, "net_moment_μB_per_formula_unit": 1.24, "magnetisation_T": 0.068, "site_moments_μB": {"Sc1": 0.47, "Sc2": 0.43, "Mn": -3.51}, "spin_polarisation_at_fermi_level_percent": 14, "with_spin_orbit": {"sizes_of_spin_moments_μB": {"Sc": 0.45, "Mn": 3.5}, "net_spin_moment_μB_per_formula_unit": 1.19}, "without_it_on_the_same_k_points": {"sizes_of_spin_moments_μB": {"Sc": 0.44, "Mn": 3.5}, "net_spin_moment_μB_per_formula_unit": 1.17}, "list_of_orders": [{"order": "parallel spins on Mn", "energy_meV_per_magnetic_atom": 0}, {"order": "spins opposed in none of the Mn–Mn pairs at 4.18 Å and 1/3 at 7.69 Å", "energy_meV_per_magnetic_atom": 35}, {"order": "spins opposed in none of the Mn–Mn pairs at 4.18 Å and 2/3 at 7.69 Å", "energy_meV_per_magnetic_atom": 67}, {"order": "spins opposed in all of the Mn–Mn pairs at 4.18 Å and none at 7.69 Å", "energy_meV_per_magnetic_atom": 128}]}, "structure": {"cell": {"a": 7.689, "c": 4.181}, "sites": [["Sc", "3f", 0.3941, 0, 0], ["Sc", "3g", 0.7669, 0, 0.5], ["Mn", "1a", 0, 0, 0], ["Bi", "2d", "1/3", "2/3", 0.5]], "relaxed_in": "r²SCAN", "starting_structure": "a calculated one, made by putting other elements into a structure from the Materials Project or the Crystallography Open Database and relaxing it with the learned potential PET-OMat"}, "ground_state": {"method": "r²SCAN", "program": "dft", "energy_above_hull_meV_per_atom": 0}, "notes_on_the_results": {"notes": ["By their coarse meshes of k-points, the list's energies can be several meV off.", "The largest moments, on Mn, are outweighed by an opposed spin that is spread over the other atoms and between them.", "This is the lowest state found from six collinear starts. The list's distances and energies, per Mn, are from rougher runs with fewer k-points, on the structure relaxed from parallel spins. With the two compared states relaxed and with the full k-points, the best other state of short period whose large spins aren't parallel (spins opposed in none of the pairs at 4.18 Å and 2/3 at 7.69 Å) lies 58 meV per Mn higher. An order that turns over less often, as with two layers up and two down, or unevenly, as with one spin in four, lies closer to parallel spins, at +32 meV per Mn with the full k-points, but isn't counted as the best other state. The list leaves out further states, from +152 up."]}}